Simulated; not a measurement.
{"formula": "Sc2Si2O7", "space_group": "Fd-3m", "property": "point defect", "of": {"defect": "interstitial Si"}, "method": {"name": "r²SCAN supercell at one k-point, searched from several starting structures in PBEsol, relaxed in VASP, given its energies by single points in our DFT code, corrected for its size, and set against HSE06's band edges", "program": "VASP 6.6.1 for the supercells' structures, with our DFT code for their energies, our DFT code for the band edges and the permittivity, and pydefect 0.10.1 for the correction", "known_error": "This sort of defect wasn't checked systematically, but donors' levels deeper than 0.1 eV were 0.4 eV from measured ones on average, and anion vacancies' 0.6 eV; formation energies were 0.5 eV off for Schottky and Frenkel pairs, nearly all in halides, and a like calculation of neutral oxygen vacancies was 0.8 eV off. All those tests but the oxygen vacancies' had VASP's energies for the supercells, and not our DFT code's. The cells weren't relaxed again in our DFT code, which would usually change the energies only slightly."}, "notes": ["The remaining notes are on the crystal's structure and ground state.", "The measured crystal that matches it was made under high pressure, and may be only metastable at normal pressure.", "A real form can lie above another if it is made at high pressure or temperature. DFT can also misrank two forms, as r²SCAN puts rutile above anatase, and hcp Co above bcc.", "The gap in r²SCAN is typically 20 to 30% too narrow, by our tests."], "caution": "Some of these results are doubtful; see the notes after them.", "values": {"host_band_gap_eV": 5.67, "stable_charges": null, "transition_levels": [{"charges": "+4/+2", "above_valence_band_eV": 3.79, "below_conduction_band_eV": 1.88}, {"charges": "+2/0", "above_valence_band_eV": null, "below_conduction_band_eV": null}], "formation_energy_with_fermi_level_at_valence_band_top_eV": {"+4": -8.29, "+3": -3.54, "+2": -0.7, "+1": null, "0": 9.13}, "formation_energy_with_fermi_level_in_mid_gap_eV": 3.06, "growth_for_these_energies": {"favours_the_defect": "most", "chemical_potentials_from_elements_at_0_K_eV": {"Si": 0.0}, "in_equilibrium_with": ["the phases into which the crystal would decompose, in its place", "elemental Si"]}, "opposite_growth": {"chemical_potentials_from_elements_at_0_K_eV": {"Si": -6.86}, "in_equilibrium_with": ["the phases into which the crystal would decompose, in its place", "O₂ gas at 1000 K and 1 bar", "solid SiO₂ from the Materials Project"], "adds_to_formation_energy_eV": 6.86}}, "structure": {"origin_choice": 2, "cell": {"a": 9.286}, "sites": [["Sc", "16c", 0, 0, 0], ["Si", "16d", 0.5, 0.5, 0.5], ["O", "8a", 0.125, 0.125, 0.125], ["O", "48f", 0.4261, 0.125, 0.125]], "relaxed_in": "r²SCAN", "starting_structure": "a measured one from the Crystallography Open Database"}, "ground_state": {"method": "r²SCAN", "program": "our DFT code", "energy_above_hull_meV_per_atom": 68, "magnetic_order": "none"}, "notes_on_the_results": {"notes": ["Charges from +4 to 0 were calculated, in a supercell of 88 atoms whose images lie 9.3 Å apart. There, at one mean-value k-point, away from Γ, VASP relaxed 20 defect structures with PBEsol, and then, with r²SCAN, the best at each charge that the defect held. A relaxation stops, often at its first step in the second functional, once it is predicted to gain under 4 meV more in the first or 8 meV in the second, and that gain is counted. One that runs out of steps may have up to 50 meV left. The size correction (after Kumagai and Oba) uses a static permittivity of 23.", "Aligned by the mean electrostatic potential, HSE06's valence-band top lies 0.78 eV below r²SCAN's, and its conduction-band bottom 0.55 eV above r²SCAN's, whose gap is 4.35 eV with the supercell's settings. Unless it is said below, a deep level stays put while those edges move, so its depth changes by that edge's shift.", "The formation energies and levels are from single points in our DFT code with r²SCAN, at the same k-point, on the structures that VASP relaxed: the perfect cell's and the defect's at charges of +4, +3, +2, +1 and 0. The elements' energies are our DFT code's too, as the chemical potentials are. The structures, the spins and the orbitals that decide which states count are VASP's. So are r²SCAN's own gap and band edges above.", "The level (+4/+2) takes more than one electron at once (negative U), and there the charge +3 lies 0.96 eV higher. A charge between +2 and 0 may be stable too.", "At a charge of +2, it has 3 O at 1.68 Å. At a charge of +4, it has 6 O at 1.74 Å. At a charge of 0, it has 3 O at 1.74 to 2.04 Å, and one Sc atom has moved 1.3 Å away from it.", "These energies put the crystal 37 meV per atom above its competing phases of other formulas, so it is taken as level with them, which narrows the chemical potentials' range or fixes them.", "No run was made at a negative charge, since the search stops where PBEsol shows no level of the defect's own for more electrons, so such a state isn't ruled out.", "O₂ is taken as no richer than at 1000 K and 1 bar, and all else is at 0 K. With the Fermi level near enough to the valence-band top its energy is below zero, so it would form until it had pushed the Fermi level back.", "The size correction reaches 2.1 eV, so the energy at a charge of +4 is less sure. Only its likeliest places were calculated, so a lower one may have been missed. Only the nearest neighbours are listed, so longer bonds may be left out. HSE06 often makes so wide a gap too narrow, by a few tenths of an eV or, in the widest, by over 2 eV, so levels may lie further from one edge or both than is given, and one just inside the true gap may be missed. The edges' error also passes into the formation energies of charged states, and of those with a shallow or localised carrier.", "At some charges this defect may be lower with a carrier that traps itself beside it, since such a trap wasn't sought at every charge. So the values that this is likeliest to change aren't given, and the others are for the structures that were found.", "The remaining notes are on the crystal's structure and ground state.", "The crystal lies 68 meV per atom above another structure of this formula, a measured one (COD 1528085) in space group C2/m."]}, "run_times": {"this_property": ["Our DFT code, r²SCAN single point, 7 runs: from 7 s (22 atoms, 4×4×4 k-mesh) to 2.2 min (89 atoms, 1 k-point, spin-polarised, charged cell) on 4 vCPUs, summing to 7.7 min.", "Our DFT code, HSE06 single point with band energies (22 atoms, 3×3×3 k-mesh, bands at 3 k-points): 28 s on 16 vCPUs (AMD EPYC).", "Our DFT code, r²SCAN single point with band energies (22 atoms, 5×5×5 k-mesh, bands at 4 k-points): 4 s on 4 vCPUs (Intel Xeon 6975P-C).", "Our DFT code, r²SCAN DFPT Γ-point phonons, permittivity and Born charges with their ground state (22 atoms, 4×4×4 k-mesh, further k-points of its own for the field's response): 33 s on 16 vCPUs (AMD EPYC).", "pydefect, finite-size charge corrections, 19 runs: 2 s each on 4 vCPUs (AMD EPYC), summing to 38 s.", "Its runs, timed or not, include those on the perfect crystal, and any on an element, but not those behind its hull of competing phases."]}}